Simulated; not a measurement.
{"material": "amorphous B₃₃Si₂₇Ti₂₁Zr₁₉ oxide", "family": "silicate glasses and oxynitrides", "design": {"base": "B", "second": "Ti", "second_percent": 21, "third": "Si", "third_percent": 27, "fourth": "Zr", "fourth_percent": 19, "nitrogen": 0}, "nominal_atomic_percent": {"B": 11.64, "O": 64.73, "Si": 9.52, "Ti": 7.41, "Zr": 6.7}, "method": "One cell of this glass, which learned potentials quenched from the melt and DFT then relaxed. One cell's values scatter about the glass's. Springs kept the hot anions from pairing. So fast a quench leaves more disorder than a real glass has, and the composition may really crystallise or unmix. VASP then calculated the cells in r²SCAN+rVV10 at one k-point, without spin. A cell counts as relaxed if no force is over 0.15 eV/Å. A learned potential proposes how the ions follow a strain or a field, and directions in which it slides are pinned. That can leave one cell's modulus a fifth too high. The moduli are Voigt's averages, an upper bound. Neighbours are counted within 1.32 times the cation's usual distance to its three nearest anions, and their means are over the cations. The mean bond length averages each kind of bond's median. The formation energy is from the elements' crystals and molecules, whose runs had their own cutoff and k-meshes, with no correction. The electrons' responses are plain r²SCAN's. The spectrum is of independent electrons on a finer mesh, with the empty bands raised by HSE06's shift. Tauc's line is fitted where α is 30,000 to 200,000 per cm, and no gap is given where it ends well below the cells' lowest transitions. The index is at 633 nm, from ε∞ in a finite field, with that spectrum's dispersion.", "check_against_measurements": {"summary": "Against measurements on dense films and bulk glasses of oxides and oxynitrides, this method's mean error, and its root-mean-square error in a change, were: density 1% low and 5% (45 cases); Young's modulus 18% low and 21% (29 cases); index 1% high and 3% (34 cases); dielectric constant κ 3% low and 37% (76 cases); Tauc gap 13% low and 23% (31 cases, and 1 with no value). Over amorphous materials of all sorts, they were 1% high and 2% for 50 bond lengths, and 1% high and 13% for 53 coordination numbers. No formation energy or thermal conductivity was compared.", "properties": {"density": {"bar": "met", "least_change_taken_as_resolved": "12%"}, "Young's modulus": {"bar": "missed, with an error in a change of 21% (23% among films), against a bar of 11% and 64% for predicting no change", "least_change_taken_as_resolved": "26%"}, "refractive index": {"bar": "missed, with an error in a change of 4.1% among films, against a bar of 3.5% and 19% for predicting no change", "least_change_taken_as_resolved": "7%"}, "dielectric constant κ": {"bar": "missed, with an error in a change of 37% (45% among films), against a bar of 15% and 90% for predicting no change", "least_change_taken_as_resolved": "57%"}, "Tauc gap": {"bar": "missed, with an error in a change of 23%, against a bar of 9% and 39% for predicting no change", "least_change_taken_as_resolved": "26%"}, "mean bond length": {"bar": "missed, with an error in a change of 2.7% among films, against a bar of 2% and 22% for predicting no change", "least_change_taken_as_resolved": "4%"}, "mean coordination number": {"bar": "missed, with an error in a change of 13% (15% among films), against a bar of 10% and 69% for predicting no change", "least_change_taken_as_resolved": "17%"}}}, "atoms_in_the_cell": {"B": 12, "O": 66, "Si": 10, "Ti": 8, "Zr": 6}, "density_g_per_cm3": 3.119, "mean_coordination": 4.417, "mean_bond_length_angstrom": 1.781, "formation_energy_ev_per_atom": -2.978, "static_dielectric_constant": 10.142, "refractive_index": 1.812, "tauc_gap_ev": 4.424, "electronic_dielectric_constant": 3.185, "hse06_gap_between_levels_at_gamma_ev": 4.338, "failures": ["It gave no elastic constants. They came out unstable, which this method's noise can cause."], "structure_from_the_learned_potential": {"cubic_cell_side_angstrom": 10.899, "positions_angstrom": {"B": [[1.154, 10.554, 8.689], [5.072, 10.743, 3.538], [6.226, 2.702, 7.648], [8.386, 9.952, 0.95], [4.315, 10.141, 10.291], [9.214, 8.376, 8.099], [8.929, 9.688, 3.913], [7.772, 6.71, 8.093], [10.891, 10.028, 0.036], [2.539, 4.777, 3.895], [3.385, 10.777, 5.253], [8.621, 5.804, 2.839]], "O": [[9.697, 10.371, 0.617], [3.049, 4.237, 0.322], [5.298, 9.643, 9.49], [2.851, 8.699, 2.563], [0.343, 10.825, 9.83], [9.471, 2.03, 10.681], [3.23, 3.516, 4.125], [7.473, 2.819, 8.026], [7.132, 5.578, 8.393], [1.448, 4.393, 2.914], [0.104, 2.688, 6.158], [1.39, 0.819, 8.016], [10.372, 3.623, 8.487], [2.285, 10.297, 5.838], [1.161, 6.758, 1.757], [5.143, 3.476, 8.048], [6.083, 4.044, 3.449], [7.539, 0.074, 1.091], [8.938, 9.697, 8.189], [3.472, 9.091, 10.658], [6.218, 0.375, 4.046], [10.707, 10.365, 6.225], [1.34, 2.506, 10.207], [5.517, 7.519, 5.197], [5.819, 7.891, 2.462], [5.822, 1.854, 6.599], [8.594, 7.43, 8.899], [3.645, 1.198, 5.519], [4.242, 10.034, 4.443], [1.826, 5.185, 5.147], [0.418, 4.611, 0.521], [1.323, 1.322, 4.359], [4.187, 0.526, 10.719], [1.514, 6.613, 7.151], [6.286, 7.44, 10.827], [3.709, 6.831, 0.505], [4.618, 5.681, 9.523], [8.269, 0.437, 6.072], [8.175, 8.644, 1.21], [0.808, 9.095, 0.487], [6.139, 9.652, 6.649], [7.618, 3.063, 1.67], [2.864, 7.768, 5.417], [8.642, 8.613, 4.54], [7.555, 7.29, 6.796], [10.713, 2.15, 2.292], [6.057, 4.622, 5.909], [4.68, 10.839, 2.276], [9.641, 1.27, 7.924], [9.825, 5.208, 6.424], [9.918, 5.45, 2.689], [1.717, 4.859, 9.054], [2.43, 3.043, 6.851], [5.537, 4.82, 0.99], [5.086, 2.378, 1.55], [0.055, 7.417, 4.907], [3.426, 5.839, 3.514], [8.126, 3.267, 5.079], [9.144, 10.756, 3.29], [2.613, 1.513, 1.78], [7.829, 6.232, 1.837], [1.428, 9.304, 8.296], [8.088, 5.722, 4.177], [5.244, 7.449, 7.888], [3.845, 5.387, 6.642], [10.057, 7.925, 7.126]], "Si": [[4.225, 5.312, 0.189], [2.642, 6.299, 6.024], [7.088, 4.423, 4.669], [6.978, 7.568, 1.414], [9.444, 10.813, 7.092], [6.057, 8.035, 6.577], [1.615, 4.068, 10.443], [6.108, 3.568, 1.882], [0.472, 5.343, 1.954], [4.102, 1.133, 1.328]], "Ti": [[10.671, 1.976, 9.435], [5.377, 5.333, 7.872], [4.842, 7.842, 9.876], [2.227, 8.082, 1.08], [6.527, 0.296, 5.834], [1.444, 2.337, 2.927], [9.475, 6.896, 5.562], [1.514, 1.434, 6.193]], "Zr": [[9.113, 3.112, 6.837], [1.077, 8.667, 6.383], [0.885, 4.519, 7.272], [4.161, 3.223, 5.859], [8.896, 1.533, 1.616], [4.208, 7.64, 3.657]]}}, "structure_relaxed_by_dft": {"cubic_cell_side_angstrom": 10.846, "positions_angstrom": {"B": [[1.082, 10.512, 8.671], [5.093, 10.53, 3.407], [6.16, 2.759, 7.699], [8.335, 9.978, 0.989], [4.318, 10.077, 10.178], [9.261, 8.394, 8.074], [8.865, 9.712, 3.932], [7.768, 6.788, 8.13], [10.811, 9.99, 0.086], [2.535, 4.702, 3.865], [3.468, 10.616, 5.186], [8.614, 5.764, 2.788]], "O": [[9.669, 10.384, 0.729], [3.068, 4.162, 0.31], [5.3, 9.539, 9.396], [2.806, 8.631, 2.505], [0.293, 10.782, 9.825], [9.42, 2.069, 10.675], [3.2, 3.426, 4.117], [7.362, 2.952, 8.197], [7.098, 5.68, 8.436], [1.481, 4.329, 2.844], [10.741, 2.724, 6.032], [1.262, 0.836, 8.006], [10.357, 3.621, 8.454], [2.342, 10.241, 5.811], [1.165, 6.697, 1.732], [4.996, 3.469, 8.0], [6.009, 4.06, 3.552], [7.504, 0.17, 1.129], [8.979, 9.709, 8.213], [3.444, 9.042, 10.544], [6.235, 0.173, 3.951], [10.628, 10.513, 6.175], [1.327, 2.444, 10.16], [5.526, 7.446, 5.136], [5.792, 7.86, 2.411], [5.913, 1.98, 6.574], [8.712, 7.419, 8.881], [4.088, 0.966, 5.448], [4.195, 9.822, 4.273], [1.768, 5.118, 5.105], [0.444, 4.58, 0.444], [1.515, 1.295, 4.387], [4.219, 0.53, 10.589], [1.532, 6.579, 7.097], [6.28, 7.38, 10.734], [3.699, 6.775, 0.501], [4.636, 5.626, 9.485], [8.024, 0.229, 6.065], [8.11, 8.665, 1.201], [0.752, 9.005, 0.457], [5.825, 9.633, 6.619], [7.635, 3.142, 1.819], [2.872, 7.706, 5.372], [8.61, 8.596, 4.5], [7.491, 7.442, 6.872], [10.767, 2.11, 2.325], [6.268, 4.811, 6.047], [4.711, 10.678, 2.141], [9.438, 1.363, 7.855], [9.731, 5.277, 6.454], [9.89, 5.344, 2.634], [1.804, 4.758, 8.938], [2.283, 2.839, 6.747], [5.514, 4.799, 1.059], [5.136, 2.331, 1.599], [0.082, 7.399, 4.845], [3.417, 5.768, 3.515], [8.092, 3.259, 5.084], [9.1, 10.803, 3.354], [2.677, 1.473, 1.742], [7.836, 6.228, 1.797], [1.363, 9.268, 8.252], [8.094, 5.725, 4.137], [5.087, 7.364, 7.799], [3.823, 5.258, 6.535], [10.041, 7.996, 7.02]], "Si": [[4.234, 5.255, 0.187], [2.647, 6.223, 5.953], [7.095, 4.466, 4.699], [6.961, 7.542, 1.369], [9.279, 10.829, 7.051], [5.949, 8.02, 6.544], [1.651, 4.003, 10.348], [6.088, 3.569, 1.976], [0.489, 5.276, 1.895], [4.17, 1.09, 1.272]], "Ti": [[10.591, 1.952, 9.4], [5.394, 5.319, 7.775], [4.802, 7.753, 9.815], [2.201, 8.028, 1.026], [6.252, 0.308, 5.774], [1.567, 2.31, 2.906], [9.426, 6.94, 5.5], [1.051, 1.334, 6.125]], "Zr": [[8.917, 3.29, 6.93], [1.135, 8.634, 6.334], [0.885, 4.481, 7.195], [4.034, 3.029, 5.915], [8.888, 1.585, 1.693], [4.196, 7.582, 3.605]]}}, "run_times": ["melt and quench on the learned potential PET-MAD-S 1.6 (with VASP's single points, to correct its pressure), 6 runs (102 atoms): 7,129 to 11,233 s each on 4 vCPUs (AMD EPYC).", "r²SCAN+rVV10 relaxation in VASP, 6 runs (102 atoms): 408 to 2,495 s each on 16 vCPUs (AMD EPYC).", "r²SCAN response to a field in VASP, 4 runs (102 atoms): 2,308 to 3,380 s each on 16 vCPUs (AMD EPYC).", "r²SCAN+rVV10 force constants in VASP, 4 runs (102 atoms): 789 to 1,081 s each on 16 vCPUs (AMD EPYC).", "r²SCAN+rVV10 elastic constants in VASP, 5 runs (102 atoms): 874 to 2,311 s each on 16 vCPUs (AMD EPYC).", "HSE06 levels in VASP, 4 runs (102 atoms): 138 to 273 s each on 16 vCPUs (AMD EPYC, Intel Xeon).", "r²SCAN optical spectrum in VASP, 4 runs (102 atoms): 538 to 968 s each on 16 vCPUs (AMD EPYC).", "r²SCAN+rVV10 elastic constants in VASP, with no result: 987 s on 16 vCPUs (AMD EPYC)."]}